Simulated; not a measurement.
{"formula": "RbCrCl3", "space_group": "C2/c", "property": "refractive index and optical absorption", "method": {"name": "r²SCAN+U+rVV10 by independent particles, moved to HSE06's gap, without excitons, local fields, phonons or spin–orbit coupling", "program": "dft", "known_error": "We have no test on magnets, and in our tests on 54 other crystals with direct gaps over 1.2 eV, it missed the refractive index measured below the gap by 3% on average."}, "notes": ["The onsets share the error of HSE06's gap. In our tests on 44 magnetic insulators of 3d metals, HSE06 missed the measured gap, mostly an edge of absorption, by 0.7 eV on average, and was usually too wide.", "Coordinates of k are in the reciprocal axes of the conventional cell.", "The remaining notes are on the crystal's structure and ground state.", "In our tests on five chlorides and bromides, the gap in r²SCAN with a U was up to 1.5 eV too narrow.", "r²SCAN+U+rVV10 can choose the wrong magnetic order, or give one to a crystal that really has none."], "caution": "Some of these results are doubtful; see the notes after them.", "values": {"refractive_index_at_long_wavelengths": 1.71, "electronic_permittivity": 2.93, "refractive_index_at_589_nm": 1.74, "refractive_index_at_589_nm_by_polarisation": {"along b": 1.72, "at 25° from a": 1.72, "at 22° from c": 1.77}, "birefringence_at_long_wavelengths": 0.042, "birefringence_at_589_nm": 0.045, "abbe_number": 39, "onset_of_direct_absorption_at_1_per_μm_eV": 3.32, "onset_above_band_gap_eV": 0.09, "onset_of_direct_absorption_at_10_per_μm_eV": 5.96, "direct_absorption_at_589_nm_per_μm": 0, "efficiency_of_an_ideal_solar_cell_0.5_μm_thick_by_direct_absorption_percent": 1.1}, "structure": {"cell": {"a": 12.09, "b": 6.942, "c": 12.392, "beta": 93.18}, "sites": [["Rb", "8f", 0.166, 0.4816, 0.3712], ["Cr", "4a", 0, 0, 0], ["Cr", "4e", 0, 0.9653, 0.25], ["Cl", "8f", 0.0789, 0.2136, 0.1399], ["Cl", "8f", 0.0841, 0.2738, 0.6427], ["Cl", "8f", 0.1674, 0.0144, 0.9073]], "relaxed_in": "r²SCAN+U+rVV10 (U = 1 eV on Cr)", "starting_structure": "a calculated one from the Materials Project"}, "ground_state": {"method": "r²SCAN+U+rVV10", "program": "dft", "energy_above_hull_meV_per_atom": 0, "magnetic_order": "ferrimagnetic"}, "notes_on_the_results": {"notes": ["Every transition is moved up by 1.68 eV, which makes the least direct gap 3.31 eV, as in HSE06. The band gap in HSE06 is 3.23 eV, and without a phonon or the flip of a spin nothing is absorbed between the two.", "The transition across r²SCAN+U+rVV10's least direct gap, at a point near k = (0.04, 0.46, 0.02), is weak: its Kane energy 2|p|²/m is 0.02 eV, as a mean over polarisations. Several states lie at each end, and the Kane energy is summed over those at one end. No transition at that point up to 3.0 eV higher has a mean Kane energy of 1 eV.", "Some polarisation reaches 1 per μm at 3.31 eV, and each has done so by 4.46 eV. But they don't all reach it at once until 5.35 eV.", "Up to 10 eV, the mean ε₂, smoothed by 0.1 eV, has peaks of 1.5 at 6.6 eV and 2.7 at 8.3 eV.", "The shift exceeds the gap that it corrects, so the strength of the absorption near the edge is uncertain. Where that absorption is strong, the index is uncertain too, even at long wavelengths. In a magnet one shift for all transitions is crude, and those within an ion's own shell, which colour many such crystals, are missing.", "The remaining notes are on the crystal's structure and ground state.", "The crystal's relaxation began in space group C2 with 20 atoms in the primitive cell, and ended within 0.03 Å of the higher symmetry of space group C2/c.", "Its opposed Cr moments are equal, as in an antiferromagnet, and it counts as ferrimagnetic only because no symmetry relates their sites."]}, "run_times": {"this_property": ["HSE06 single point with band energies (20 atoms, 18 k-points, bands at 6 k-points, spin-polarised): 63 s on 16 vCPUs (AMD EPYC).", "r²SCAN+U+rVV10 single point with independent-particle optics (20 atoms, 80 k-points, 40-point k-mesh for the optics, 202 bands, k·p interpolation between the k-points, spin-polarised): 95 s on 16 vCPUs (AMD EPYC).", "r²SCAN+U+rVV10 single point with independent-particle optics (20 atoms, 80 k-points, 1 k-point for the optics, 56 empty bands, spin-polarised): 2.0 min on 16 vCPUs (AMD EPYC).", "Together these used 75 vCPU-minutes."]}}